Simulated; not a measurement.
{"formula": "InSn2", "space_group": "C2/m", "property": "orbital make-up of the electronic states", "method": {"name": "r²SCAN, with Löwdin's projections of the states", "program": "our DFT code", "known_error": "In our tests on 61 crystals, our DFT code and VASP agreed within 0.05 eV on a centre and 1 point on a share nine times in ten, but another choice of orbitals often changes a share by 10 to 60% of itself, and typically moves a centre by 0.1 eV, or by 0.3 for an early metal's d and 0.7 for a metal's p."}, "notes": ["Our DFT code projects the states on free atoms' orbitals, made orthogonal by Löwdin's method, and our own script averages over energy, so counts and shares are approximate.", "A shell's centre is the mean energy of the middle 80% of its filled states, over all its element's atoms, and its marks are the means around their 10% and 90% points. Its count includes its share of the bonds, so a formally empty shell has one too.", "Energies are from the Fermi level, and states are counted down to −17 eV. A shell may have gaps between its marks, so its centre is a mean and needn't be a level. Weight in a distant band can pull a mark far out, and the centre too.", "Densities of states are of both spins, and are converged to about 5%, except beside narrow peaks and in dips. Those at the Fermi level are averaged over about 0.1 eV, so beside a steep edge they take in its tail.", "The rest of the states lies in shells that aren't named, such as most elements' outer s, or in no orbital, as between the atoms.", "These states are calculated without spin–orbit coupling, which would split In 5p and Sn 5p.", "The remaining notes are on the crystal's structure and ground state.", "r²SCAN puts grey tin, the reference for Sn, about 0.1 eV per atom too far below white tin, the metal (against the real difference in Mehl et al., arXiv:2010.07168). So a metal's formation energy can be about 0.1 eV too high for each Sn atom, as our fit to measured intermetallics also finds, with a wide scatter. That changes its energy above the hull only where elemental Sn is a competing phase."], "values": {"filled_shells": {"In 5s": {"electrons_per_atom": 1.4, "centre_eV": -4.48, "lower_mark_eV": -8.3, "upper_mark_eV": -1.1}, "In 5p": {"electrons_per_atom": 1.7, "centre_eV": -3.97, "lower_mark_eV": -8.9, "upper_mark_eV": -0.6}, "Sn 5s": {"electrons_per_atom": 1.7, "centre_eV": -6.53, "lower_mark_eV": -9.9, "upper_mark_eV": -1.9}, "Sn 5p": {"electrons_per_atom": 2.3, "centre_eV": -3.28, "lower_mark_eV": -8.3, "upper_mark_eV": -0.6}}, "states_at_the_fermi_level_per_eV_per_atom": 0.5, "mean_states_per_eV_per_atom_in_ranges_from_the_fermi_level": {"−1.5 to 0 eV": 0.47, "−0.3 to 0 eV": 0.48, "0 to 0.3 eV": 0.52, "0 to 1.5 eV": 0.53}, "shares_at_the_fermi_level_percent": {"Sn 5p": 58, "In 5p": 19, "Sn 5s": 11, "In 5s": 9, "the rest": 3}, "states_at_the_fermi_level_per_eV_per_atom_of_its_element": {"In 5s": 0.13, "In 5p": 0.29, "Sn 5s": 0.082, "Sn 5p": 0.43}}, "structure": {"cell": {"a": 5.582, "b": 3.497, "c": 8.403, "beta": 99.79}, "sites": [["In", "2a", 0, 0, 0], ["Sn", "4i", 0.2979, 0, 0.6672]], "relaxed_in": "r²SCAN", "starting_structure": "a calculated one from the Alexandria database"}, "ground_state": {"method": "r²SCAN", "program": "our DFT code", "energy_above_hull_meV_per_atom": 158, "magnetic_order": "none"}, "notes_on_the_results": {"notes": ["Within 1.5 eV of the Fermi level the density of states, per eV and atom and averaged over about 0.1 eV, is highest (0.57) at the upper end of that range. Within 1.5 eV of the Fermi level it is lowest (0.43) at −0.60 eV."]}, "run_times": {"this_property": ["Our DFT code, r²SCAN single point with density of states (3 atoms, 720 k-points, 3,872-point k-mesh for the density of states): 12 s on 16 vCPUs (AMD EPYC)."]}}